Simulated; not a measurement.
{"series": "A free film of a compound in the phase polar orthorhombic (Pca2₁) with (011) faces, 8 layers of cations thick, at its crystal's own lattice, with 1 × (H2O taken up) on each face of the cell", "what_changes": "the compound", "about": "These values are gathered from the members' own records, and the series may have further members that aren't given here. A pair of members is compared in the methods that have both. The methods disagree on it if two put it in opposite orders, each by more than any stated margin, and it's otherwise too close to tell if one is within that margin. Signs are counted likewise. A percentage is null where the mean size is within the margin. Agreement between methods doesn't show that they're right.", "quantities": [{"quantity": "the film's energy over the compound's usual crystal, against free H2O at 0 K, in meV per cation", "methods_and_checks": ["Single points, in VASP unless another code is named, on r²SCAN+rVV10 structures that the learned potential PET-MAD searched, at 0 K with static nuclei. One-shot HSE06 is HSE06's energy and levels on r²SCAN+rVV10's orbitals, without self-consistency. r²SCAN+rVV10's adsorption energies of water, with no vibrations, against 10 heats measured on oxides' powders: 39% off on average (our mark is 25%), and 10 are too large in size; the changes between them are 59% off (mark 50%), and 26 of 33 go the right way. This missed our marks. r²SCAN+rVV10's adsorption energies of water and ammonia, with no vibrations, against 6 from thermal desorption off single faces of TiO2 and MgO: 24% off on average (our mark is 25%), and 5 are too large in size; the changes between them are 40% off (mark 50%), and 6 of 6 go the right way. This met our marks. r²SCAN+rVV10's surface energies with water, against 7 measured on powders: 62% off on average (our mark is 25%), and 0 are too large in size; the changes between them are 92% off (mark 50%), and 13 of 17 go the right way. This missed our marks. A search with twice the effort, from another seed, found a lower form, by over 0.02 J/m², in 3 of 34 films with an ending or moved ions that keep their phase. The largest gain was 0.09 J/m², or 8% of their mean surface energy. The records give the forms so found, but a film with no such start may have missed as much."], "members": [{"member": "HfO2", "note": "A film that we count as having left this phase is 0.11 J/m² lower in r²SCAN+rVV10. Its faces have over 11 μC/cm² of uncancelled charge. Any faces with which it leaves its phase are passed over, so its faces needn't be those that it has at other thicknesses. The bare film that its change counts from is only metastable, 0.36 J/m² over one that has left the phase, in r²SCAN+rVV10.", "r²SCAN+rVV10": 403.4, "r²SCAN": 358.8, "PBEsol": 333.2, "LDA": 345.9, "one-shot HSE06": 340.2}, {"member": "ZrO2", "note": "A film that we count as having left this phase is 0.13 J/m² lower in r²SCAN+rVV10. Its faces have over 11 μC/cm² of uncancelled charge. Any faces with which it leaves its phase are passed over, so its faces needn't be those that it has at other thicknesses. The bare film that its change counts from is only metastable, 0.37 J/m² over one that has left the phase, in r²SCAN+rVV10.", "r²SCAN+rVV10": 362.5, "r²SCAN": 320.7, "PBEsol": 301.4, "LDA": 314.1, "one-shot HSE06": 309.3}, {"member": "Hf0.5Zr0.5O2", "note": "A film that we count as having left this phase is 0.10 J/m² lower in r²SCAN+rVV10. Its faces have over 11 μC/cm² of uncancelled charge. Any faces with which it leaves its phase are passed over, so its faces needn't be those that it has at other thicknesses. The bare film that its change counts from is only metastable, 0.35 J/m² over one that has left the phase, in r²SCAN+rVV10.", "r²SCAN+rVV10": 376.8, "r²SCAN": 333.6, "PBEsol": 312.5, "LDA": 324.6, "one-shot HSE06": 319.1}], "agreement": {"margin": 3.0, "all methods": {"on_each_member's_sign": {"agree": 3, "disagree": 0}, "on_each_pair's_order": {"agree": 3, "disagree": 0}}, "r²SCAN against r²SCAN+rVV10": {"on_each_member's_sign": {"agree": 3, "disagree": 0}, "on_each_pair's_order": {"agree": 3, "disagree": 0}, "mean_difference": -43.2, "mean_absolute_difference_as_percent_of_the_mean_size": 11.3, "mean_absolute_difference_in_changes_between_members_as_percent_of_their_mean_size": 6.8}, "PBEsol against r²SCAN+rVV10": {"on_each_member's_sign": {"agree": 3, "disagree": 0}, "on_each_pair's_order": {"agree": 3, "disagree": 0}, "mean_difference": -65.2, "mean_absolute_difference_as_percent_of_the_mean_size": 17.1, "mean_absolute_difference_in_changes_between_members_as_percent_of_their_mean_size": 22.2}, "LDA against r²SCAN+rVV10": {"on_each_member's_sign": {"agree": 3, "disagree": 0}, "on_each_pair's_order": {"agree": 3, "disagree": 0}, "mean_difference": -52.7, "mean_absolute_difference_as_percent_of_the_mean_size": 13.8, "mean_absolute_difference_in_changes_between_members_as_percent_of_their_mean_size": 22.2}, "one-shot HSE06 against r²SCAN+rVV10": {"on_each_member's_sign": {"agree": 3, "disagree": 0}, "on_each_pair's_order": {"agree": 3, "disagree": 0}, "mean_difference": -58.0, "mean_absolute_difference_as_percent_of_the_mean_size": 15.2, "mean_absolute_difference_in_changes_between_members_as_percent_of_their_mean_size": 24.4}}}, {"quantity": "the film's gap, in eV", "methods_and_checks": ["Single points, in VASP unless another code is named, on r²SCAN+rVV10 structures that the learned potential PET-MAD searched, at 0 K with static nuclei. One-shot HSE06 is HSE06's energy and levels on r²SCAN+rVV10's orbitals, without self-consistency. The crystals' ionisation energies in HSE06, one-shot or self-consistent, against 9 from photoemission on oxides and GaN: 7% off on average (our mark is 10%), and 3 are too large in size; the changes between them are 71% off (mark 50%), and 24 of 27 go the right way. This missed our marks. A search with twice the effort, from another seed, found a lower form, by over 0.02 J/m², in 3 of 34 films with an ending or moved ions that keep their phase. The largest gain was 0.09 J/m², or 8% of their mean surface energy. The records give the forms so found, but a film with no such start may have missed as much. With hydrogen on the faces, the levels depend on which of several nearly tied arrangements is lowest. In 33 of our first 94 watered films with several forms, those within 0.1 eV of each other differed by over 0.5 eV in the vacuum's step, and by up to 1.9 eV, or 30% of an ionisation energy. One-shot gaps are wider than self-consistent ones by 10% in TiO2, 32% in CeO2, and within 5% of them in our other compounds that had both."], "members": [{"member": "HfO2", "note": "A film that we count as having left this phase is 0.11 J/m² lower in r²SCAN+rVV10. Its faces have over 11 μC/cm² of uncancelled charge. Any faces with which it leaves its phase are passed over, so its faces needn't be those that it has at other thicknesses. The bare film that its change counts from is only metastable, 0.36 J/m² over one that has left the phase, in r²SCAN+rVV10.", "r²SCAN+rVV10": 3.14, "one-shot HSE06": 4.37}, {"member": "ZrO2", "note": "A film that we count as having left this phase is 0.13 J/m² lower in r²SCAN+rVV10. Its faces have over 11 μC/cm² of uncancelled charge. Any faces with which it leaves its phase are passed over, so its faces needn't be those that it has at other thicknesses. The bare film that its change counts from is only metastable, 0.37 J/m² over one that has left the phase, in r²SCAN+rVV10.", "r²SCAN+rVV10": 3.22, "one-shot HSE06": 4.46}, {"member": "Hf0.5Zr0.5O2", "note": "A film that we count as having left this phase is 0.10 J/m² lower in r²SCAN+rVV10. Its faces have over 11 μC/cm² of uncancelled charge. Any faces with which it leaves its phase are passed over, so its faces needn't be those that it has at other thicknesses. The bare film that its change counts from is only metastable, 0.35 J/m² over one that has left the phase, in r²SCAN+rVV10.", "r²SCAN+rVV10": 3.26, "one-shot HSE06": 4.5}], "agreement": {"margin": 0.05, "one-shot HSE06 against r²SCAN+rVV10": {"on_each_member's_sign": {"agree": 3, "disagree": 0}, "on_each_pair's_order": {"agree": 2, "disagree": 0, "too_close_to_tell": 1}, "mean_difference": 1.24, "mean_absolute_difference_as_percent_of_the_mean_size": 38.6, "mean_absolute_difference_in_changes_between_members_as_percent_of_their_mean_size": 8.3}}}, {"quantity": "the energy of the change from the bare film, against free H2O at 0 K, in eV for each (H2O taken up)", "methods_and_checks": ["Single points, in VASP unless another code is named, on r²SCAN+rVV10 structures that the learned potential PET-MAD searched, at 0 K with static nuclei. One-shot HSE06 is HSE06's energy and levels on r²SCAN+rVV10's orbitals, without self-consistency. r²SCAN+rVV10's adsorption energies of water, with no vibrations, against 10 heats measured on oxides' powders: 39% off on average (our mark is 25%), and 10 are too large in size; the changes between them are 59% off (mark 50%), and 26 of 33 go the right way. This missed our marks. r²SCAN+rVV10's adsorption energies of water and ammonia, with no vibrations, against 6 from thermal desorption off single faces of TiO2 and MgO: 24% off on average (our mark is 25%), and 5 are too large in size; the changes between them are 40% off (mark 50%), and 6 of 6 go the right way. This met our marks. r²SCAN+rVV10's surface energies with water, against 7 measured on powders: 62% off on average (our mark is 25%), and 0 are too large in size; the changes between them are 92% off (mark 50%), and 13 of 17 go the right way. This missed our marks. A search with twice the effort, from another seed, found a lower form, by over 0.02 J/m², in 3 of 34 films with an ending or moved ions that keep their phase. The largest gain was 0.09 J/m², or 8% of their mean surface energy. The records give the forms so found, but a film with no such start may have missed as much."], "members": [{"member": "HfO2", "note": "A film that we count as having left this phase is 0.11 J/m² lower in r²SCAN+rVV10. Its faces have over 11 μC/cm² of uncancelled charge. Any faces with which it leaves its phase are passed over, so its faces needn't be those that it has at other thicknesses. The bare film that its change counts from is only metastable, 0.36 J/m² over one that has left the phase, in r²SCAN+rVV10.", "r²SCAN+rVV10": -2.129, "r²SCAN": -1.999, "PBEsol": -1.878, "LDA": -2.21, "one-shot HSE06": -1.865}, {"member": "ZrO2", "note": "A film that we count as having left this phase is 0.13 J/m² lower in r²SCAN+rVV10. Its faces have over 11 μC/cm² of uncancelled charge. Any faces with which it leaves its phase are passed over, so its faces needn't be those that it has at other thicknesses. The bare film that its change counts from is only metastable, 0.37 J/m² over one that has left the phase, in r²SCAN+rVV10.", "r²SCAN+rVV10": -1.953, "r²SCAN": -1.825, "PBEsol": -1.722, "LDA": -2.063, "one-shot HSE06": -1.725}, {"member": "Hf0.5Zr0.5O2", "note": "A film that we count as having left this phase is 0.10 J/m² lower in r²SCAN+rVV10. Its faces have over 11 μC/cm² of uncancelled charge. Any faces with which it leaves its phase are passed over, so its faces needn't be those that it has at other thicknesses. The bare film that its change counts from is only metastable, 0.35 J/m² over one that has left the phase, in r²SCAN+rVV10.", "r²SCAN+rVV10": -2.055, "r²SCAN": -1.926, "PBEsol": -1.807, "LDA": -2.143, "one-shot HSE06": -1.802}], "agreement": {"margin": 0.03, "all methods": {"on_each_member's_sign": {"agree": 3, "disagree": 0}, "on_each_pair's_order": {"agree": 3, "disagree": 0}}, "r²SCAN against r²SCAN+rVV10": {"on_each_member's_sign": {"agree": 3, "disagree": 0}, "on_each_pair's_order": {"agree": 3, "disagree": 0}, "mean_difference": 0.129, "mean_absolute_difference_as_percent_of_the_mean_size": 6.3, "mean_absolute_difference_in_changes_between_members_as_percent_of_their_mean_size": 1.1}, "PBEsol against r²SCAN+rVV10": {"on_each_member's_sign": {"agree": 3, "disagree": 0}, "on_each_pair's_order": {"agree": 3, "disagree": 0}, "mean_difference": 0.243, "mean_absolute_difference_as_percent_of_the_mean_size": 11.9, "mean_absolute_difference_in_changes_between_members_as_percent_of_their_mean_size": 11.4}, "LDA against r²SCAN+rVV10": {"on_each_member's_sign": {"agree": 3, "disagree": 0}, "on_each_pair's_order": {"agree": 3, "disagree": 0}, "mean_difference": -0.093, "mean_absolute_difference_as_percent_of_the_mean_size": 4.5, "mean_absolute_difference_in_changes_between_members_as_percent_of_their_mean_size": 16.5}, "one-shot HSE06 against r²SCAN+rVV10": {"on_each_member's_sign": {"agree": 3, "disagree": 0}, "on_each_pair's_order": {"agree": 3, "disagree": 0}, "mean_difference": 0.248, "mean_absolute_difference_as_percent_of_the_mean_size": 12.1, "mean_absolute_difference_in_changes_between_members_as_percent_of_their_mean_size": 20.5}}}, {"quantity": "the vacuum's level beside the polarisation's negative face, over that beside its positive one, in eV", "methods_and_checks": ["Single points, in VASP unless another code is named, on r²SCAN+rVV10 structures that the learned potential PET-MAD searched, at 0 K with static nuclei. One-shot HSE06 is HSE06's energy and levels on r²SCAN+rVV10's orbitals, without self-consistency. It hasn't been checked against measurements. A search with twice the effort, from another seed, found a lower form, by over 0.02 J/m², in 3 of 34 films with an ending or moved ions that keep their phase. The largest gain was 0.09 J/m², or 8% of their mean surface energy. The records give the forms so found, but a film with no such start may have missed as much. With hydrogen on the faces, the levels depend on which of several nearly tied arrangements is lowest. In 33 of our first 94 watered films with several forms, those within 0.1 eV of each other differed by over 0.5 eV in the vacuum's step, and by up to 1.9 eV, or 30% of an ionisation energy."], "members": [{"member": "HfO2", "note": "A film that we count as having left this phase is 0.11 J/m² lower in r²SCAN+rVV10. Its faces have over 11 μC/cm² of uncancelled charge. Any faces with which it leaves its phase are passed over, so its faces needn't be those that it has at other thicknesses. The bare film that its change counts from is only metastable, 0.36 J/m² over one that has left the phase, in r²SCAN+rVV10.", "r²SCAN+rVV10": 2.39, "r²SCAN": 2.4, "PBEsol": 2.18, "LDA": 2.17}, {"member": "ZrO2", "note": "A film that we count as having left this phase is 0.13 J/m² lower in r²SCAN+rVV10. Its faces have over 11 μC/cm² of uncancelled charge. Any faces with which it leaves its phase are passed over, so its faces needn't be those that it has at other thicknesses. The bare film that its change counts from is only metastable, 0.37 J/m² over one that has left the phase, in r²SCAN+rVV10.", "r²SCAN+rVV10": 1.92, "r²SCAN": 1.92, "PBEsol": 1.75, "LDA": 1.77}, {"member": "Hf0.5Zr0.5O2", "note": "A film that we count as having left this phase is 0.10 J/m² lower in r²SCAN+rVV10. Its faces have over 11 μC/cm² of uncancelled charge. Any faces with which it leaves its phase are passed over, so its faces needn't be those that it has at other thicknesses. The bare film that its change counts from is only metastable, 0.35 J/m² over one that has left the phase, in r²SCAN+rVV10.", "r²SCAN+rVV10": 2.01, "r²SCAN": 2.01, "PBEsol": 1.83, "LDA": 1.84}], "agreement": {"margin": 0.05, "all methods": {"on_each_member's_sign": {"agree": 3, "disagree": 0}, "on_each_pair's_order": {"agree": 3, "disagree": 0}}, "r²SCAN against r²SCAN+rVV10": {"on_each_member's_sign": {"agree": 3, "disagree": 0}, "on_each_pair's_order": {"agree": 3, "disagree": 0}, "mean_difference": 0.00333, "mean_absolute_difference_as_percent_of_the_mean_size": 0.2, "mean_absolute_difference_in_changes_between_members_as_percent_of_their_mean_size": 2.1}, "PBEsol against r²SCAN+rVV10": {"on_each_member's_sign": {"agree": 3, "disagree": 0}, "on_each_pair's_order": {"agree": 3, "disagree": 0}, "mean_difference": -0.187, "mean_absolute_difference_as_percent_of_the_mean_size": 8.9, "mean_absolute_difference_in_changes_between_members_as_percent_of_their_mean_size": 8.5}, "LDA against r²SCAN+rVV10": {"on_each_member's_sign": {"agree": 3, "disagree": 0}, "on_each_pair's_order": {"agree": 3, "disagree": 0}, "mean_difference": -0.18, "mean_absolute_difference_as_percent_of_the_mean_size": 8.5, "mean_absolute_difference_in_changes_between_members_as_percent_of_their_mean_size": 14.9}}}, {"quantity": "the polar shift in the film's middle, as a percentage of the crystal's", "methods_and_checks": ["Single points, in VASP unless another code is named, on r²SCAN+rVV10 structures that the learned potential PET-MAD searched, at 0 K with static nuclei. One-shot HSE06 is HSE06's energy and levels on r²SCAN+rVV10's orbitals, without self-consistency. It hasn't been checked against measurements. A search with twice the effort, from another seed, found a lower form, by over 0.02 J/m², in 3 of 34 films with an ending or moved ions that keep their phase. The largest gain was 0.09 J/m², or 8% of their mean surface energy. The records give the forms so found, but a film with no such start may have missed as much. With hydrogen on the faces, the levels depend on which of several nearly tied arrangements is lowest. In 33 of our first 94 watered films with several forms, those within 0.1 eV of each other differed by over 0.5 eV in the vacuum's step, and by up to 1.9 eV, or 30% of an ionisation energy."], "members": [{"member": "HfO2", "note": "A film that we count as having left this phase is 0.11 J/m² lower in r²SCAN+rVV10. Its faces have over 11 μC/cm² of uncancelled charge. Any faces with which it leaves its phase are passed over, so its faces needn't be those that it has at other thicknesses. The bare film that its change counts from is only metastable, 0.36 J/m² over one that has left the phase, in r²SCAN+rVV10.", "r²SCAN+rVV10": 65.0}, {"member": "ZrO2", "note": "A film that we count as having left this phase is 0.13 J/m² lower in r²SCAN+rVV10. Its faces have over 11 μC/cm² of uncancelled charge. Any faces with which it leaves its phase are passed over, so its faces needn't be those that it has at other thicknesses. The bare film that its change counts from is only metastable, 0.37 J/m² over one that has left the phase, in r²SCAN+rVV10.", "r²SCAN+rVV10": 61.0}, {"member": "Hf0.5Zr0.5O2", "note": "A film that we count as having left this phase is 0.10 J/m² lower in r²SCAN+rVV10. Its faces have over 11 μC/cm² of uncancelled charge. Any faces with which it leaves its phase are passed over, so its faces needn't be those that it has at other thicknesses. The bare film that its change counts from is only metastable, 0.35 J/m² over one that has left the phase, in r²SCAN+rVV10.", "r²SCAN+rVV10": 61.0}]}]}